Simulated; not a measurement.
{"formula": "Y3RhPt2InSn2", "space_group": "Amm2", "property": "optical response and colour of a metal", "method": {"name": "r²SCAN", "program": "dft", "known_error": "In our tests on 21 metals, its reflectance near 633 nm missed the measured one by 4 percentage points in the median, but by 19 to 28 in copper, TiN and AuAl₂, and in an earlier test by 38 in VN."}, "notes": ["The spectrum is that of independent particles, without local fields or spin–orbit coupling. The free electrons' damping isn't calculated, but taken as 0.1 eV. The transitions between bands are smeared by 0.1 eV, and their lifetimes, which would smooth peaks and dips, are left out.", "A reflectance is a flat surface's at normal incidence, and the colour is that of its mirror reflection in daylight. They and ε are means over polarisations. The film is free-standing and has that mean ε, and the sunlight is AM1.5G. The sphere is far smaller than the wavelength, and a value for a range is a mean over photon energy.", "The lowest plasmon is taken as the first energy at which ε₁ rises through zero with an ε₂ under 2, or under 5 if that zero is sharp. The strongest peak of energy loss can lie far higher. Over 8 eV ε₁ often grazes zero, so the plasmon can be many eV wide, and another zero could have counted. Its energy hasn't been tested against measurement."], "structure": {"cell": {"a": 3.815, "b": 13.239, "c": 7.616}, "sites": [["Y", "2a", 0, 0, 0], ["Y", "4d", 0, 0.2019, 0.3868], ["Rh", "2a", 0, 0, 0.6008], ["Pt", "4e", 0.5, 0.1672, 0.0901], ["In", "2b", 0.5, 0, 0.3337], ["Sn", "4e", 0.5, 0.1291, 0.7187]], "relaxed_in": "r²SCAN", "starting_structure": "a calculated one from the Open Quantum Materials Database"}, "values": {"unscreened_plasma_energy_of_free_electrons_eV": 3.78, "least_unscreened_plasma_energy_over_polarisations_eV": 2.7, "polarisation_of_plasmon_and_onset": "along a", "lowest_plasmon_eV": 14.47, "interband_onset_eV": null, "reflectance_percent": {"450 nm": 48, "550 nm": 49, "633 nm": 46, "650 nm": 46}, "permittivity_at_633_nm": {"ε1": 10, "ε2": 17}, "interband_ε2": {"0.5 eV": 22, "0.75 eV": 15, "1 eV": 13, "1.25 eV": 16, "1.5 eV": 17, "2 eV": 18, "3 eV": 17, "5 eV": 8.4}, "colour_CIELAB": {"L*": 75, "a*": -1, "b*": 0, "C*": 1}, "sunlight_absorbed_by_an_opaque_piece_percent": 51, "daylight_through_a_10_nm_film_percent": 23, "width_of_hyperbolic_range_eV": 0.0, "absorption_of_a_small_sphere_in_water_um2_per_um3": {"400 to 700 nm": 12, "700 to 1350 nm": 5.9}, "mean_interband_ε2_from_800_to_2500_nm": 16}, "ground_state": {"method": "r²SCAN", "program": "dft", "energy_above_hull_meV_per_atom": 0, "magnetic_order": "none"}, "notes_on_the_results": {"notes": ["The free electrons' plasma energy is 3.78 eV (5.1 along a, 2.7 along b and 3.2 along c). The plasmon is given for light polarised along a, where the crystal conducts best. That polarisation's ε₁ first rises through zero at 1.13 eV, but with an ε₂ of 11 that is too damped to count as a plasmon. The lowest zero that is sharp, or has little loss, is the plasmon at 14.47 eV.", "Up to 8 eV, the mean ε₂ of the transitions between bands has a local peak of 20 at 2.2 eV. For light polarised along a, the ε₂ of the transitions between bands is already over 1 at 0.3 eV, the lowest energy that is looked at, so no onset is given. A clear window, in which it stays under 1 just above the plasmon, is looked for only where the plasmon lies under 5 eV.", "At 633 nm, depending on the polarisation, it reflects 43% along a, 48% along b and 49% along c, a contrast of 6 points.", "Between 0.5 and 5 eV, a small sphere of it in water absorbs with its most prominent peak at 1.05 eV, where its cross-section for each volume is 6.0 μm² per μm³ and ε is −3.7 + 10i for the polarisation that absorbs most. By 5 eV that cross-section has risen further, to 62. The sphere's plasmon needs ε₁ near −3.5 and a small ε₂.", "From 3.19 eV to 3.91 eV, ε₁ is negative for one polarisation and positive for another, and that is the widest of several such stretches. But to count as hyperbolic it has to be larger in size than ε₂ in both, and no such range is 0.05 eV wide. Within that stretch it comes nearest at 3.77 eV, where ε is −1.2 + 13i along a, 0.19 + 13i along b and 1.3 + 14i along c."]}, "run_times": {"this_property": ["r²SCAN single point with independent-particle optics (9 atoms, 360 k-points, 180-point k-mesh for the optics, 151 bands, k·p interpolation between the k-points): 1.9 min on 4 vCPUs (AMD EPYC)."]}}